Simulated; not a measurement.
{"series": "RuO(OH)* → RuO2* + H*, on the clean faces of conductors", "what_changes": "the face", "about": "These values are gathered from the members' own records, and the series may have further members that aren't given here. A pair of members is compared in the methods that have both. The methods disagree on it if two put it in opposite orders, each by more than any stated margin, and it's otherwise too close to tell if one is within that margin. Signs are counted likewise. A percentage is null where the mean size is within the margin. Agreement between methods doesn't show that they're right.", "quantities": [{"quantity": "the reaction's energy, in eV", "methods_and_checks": ["Plane-wave PAW DFT. rev-vdW-DF2 made the structures and vibrations, from starts that learned potentials proposed, and r²SCAN+rVV10, optB88-vdW and RPBE are single points on those structures. optB88-vdW is close kin to rev-vdW-DF2, so their agreement shows little, and RPBE has no dispersion, so it binds large fragments too weakly. A star marks what is adsorbed. Each fragment is alone in its cell on a clean face, where a film that grows is crowded and rough. Energies are electronic, with no zero-point energy unless they say so. Against 9 binding energies of H, O and small molecules on Ru, Rh and Ir, derived from measurements, the mean absolute error was 0.33 eV (29% of the mean size) in rev-vdW-DF2, 0.49 (43%) in r²SCAN+rVV10, 0.33 (29%) in optB88-vdW and 0.29 (25%) in RPBE. In rev-vdW-DF2, all of them were too strong. RPBE's error is mostly that of NH₃ and two alkanes, which it binds too weakly or not at all. In rev-vdW-DF2, 7 differences between them of over 0.2 eV (0.61 on average) were 25% off, and 100% had the right sign. So rev-vdW-DF2 missed our pass mark (0.2 eV and 25%, with differences under 50% off and 85% right in sign). Trends between faces are barely tested. No measured case had a halogen, a precursor or a large ligand, or was on Mo or a compound. In all 26 whole reactions that were checked against tabulated enthalpies (of metal halides, carbonyls and RuO₄), all four methods put the way from the gaseous precursor to the film too far uphill, by a mean 1.6 to 1.9 eV a molecule (47% to 57% of the mean size). Their spread doesn't show this error, and how it's shared among the steps is unknown."], "members": [{"member": "CsCl-type RuSi(110)", "note": "RuO2* moves an atom of the slab by 1.56 Å, so it doesn't simply lie on the face as that was cut.", "rev-vdW-DF2": -0.32, "r²SCAN+rVV10": -0.05, "optB88-vdW": -0.8, "RPBE": -0.13}, {"member": "Ru(0001)", "rev-vdW-DF2": -0.04, "r²SCAN+rVV10": -0.06, "optB88-vdW": 0.01, "RPBE": 0.18}, {"member": "Ru(10-11)", "rev-vdW-DF2": -0.35, "r²SCAN+rVV10": -0.42, "optB88-vdW": -0.27, "RPBE": -0.21}, {"member": "Ru(10-15)", "rev-vdW-DF2": -0.27, "r²SCAN+rVV10": -0.28, "optB88-vdW": -0.27, "RPBE": -0.26}, {"member": "RuAl(100)", "rev-vdW-DF2": 0.08, "r²SCAN+rVV10": 0.2, "optB88-vdW": -0.02, "RPBE": 0.03}, {"member": "RuAl(110)", "rev-vdW-DF2": -0.14, "r²SCAN+rVV10": -0.29, "optB88-vdW": -0.11, "RPBE": 0.03}], "agreement": {"margin": 0.05, "all methods but RPBE": {"on_each_member's_sign": {"agree": 3, "disagree": 0, "too_close_to_tell": 3}, "on_each_pair's_order": {"agree": 8, "disagree": 3, "too_close_to_tell": 4}}, "all methods": {"on_each_member's_sign": {"agree": 2, "disagree": 1, "too_close_to_tell": 3}, "on_each_pair's_order": {"agree": 7, "disagree": 4, "too_close_to_tell": 4}}, "r²SCAN+rVV10 against rev-vdW-DF2": {"on_each_member's_sign": {"agree": 4, "disagree": 0, "too_close_to_tell": 2}, "on_each_pair's_order": {"agree": 10, "disagree": 1, "too_close_to_tell": 4}, "mean_difference": 0.0233, "mean_absolute_difference_as_percent_of_the_mean_size": 53.3, "mean_absolute_difference_in_changes_between_members_as_percent_of_their_mean_size": 85.9}, "optB88-vdW against rev-vdW-DF2": {"on_each_member's_sign": {"agree": 4, "disagree": 0, "too_close_to_tell": 2}, "on_each_pair's_order": {"agree": 11, "disagree": 0, "too_close_to_tell": 4}, "mean_difference": -0.07, "mean_absolute_difference_as_percent_of_the_mean_size": 61.7, "mean_absolute_difference_in_changes_between_members_as_percent_of_their_mean_size": 105.1}, "RPBE against rev-vdW-DF2": {"on_each_member's_sign": {"agree": 3, "disagree": 0, "too_close_to_tell": 3}, "on_each_pair's_order": {"agree": 10, "disagree": 1, "too_close_to_tell": 4}, "mean_difference": 0.113, "mean_absolute_difference_as_percent_of_the_mean_size": 65.0, "mean_absolute_difference_in_changes_between_members_as_percent_of_their_mean_size": 61.5}}}, {"quantity": "the barrier, as the rise from the reactants to the highest of them, the top and the products, in eV", "methods_and_checks": ["Plane-wave PAW DFT. rev-vdW-DF2 made the structures and vibrations, from starts that learned potentials proposed, and r²SCAN+rVV10, optB88-vdW and RPBE are single points on those structures. optB88-vdW is close kin to rev-vdW-DF2, so their agreement shows little, and RPBE has no dispersion, so it binds large fragments too weakly. A star marks what is adsorbed. Each fragment is alone in its cell on a clean face, where a film that grows is crowded and rough. Energies are electronic, with no zero-point energy unless they say so. Against 15 barriers of small molecules on Ru, Rh, Ir and NiAl, derived from measurements (three are those of functionals that match molecular beams, one of them RPBE), the mean absolute error was 0.41 eV (46% of the mean size) in rev-vdW-DF2, 0.50 (55%) in r²SCAN+rVV10, 0.35 (39%) in optB88-vdW and 0.16 (18%) in RPBE. On average rev-vdW-DF2 put the 7 from the gas 0.56 eV (77%) too low, the 5 splittings on the surface 0.29 eV (31%) too low and the 3 recombinations 0.28 eV (22%) too high. In rev-vdW-DF2, 29 differences between them of over 0.2 eV (0.87 on average) were 58% off, and 86% had the right sign. So rev-vdW-DF2 missed our pass mark (0.2 eV and 25%, with differences under 50% off and 85% right in sign). RPBE met it. Trends between faces are barely tested. No measured case had a halogen, a precursor or a large ligand, or was on Mo or a silicide. In all 26 whole reactions that were checked against tabulated enthalpies (of metal halides, carbonyls and RuO₄), all four methods put the way from the gaseous precursor to the film too far uphill, by a mean 1.6 to 1.9 eV a molecule (47% to 57% of the mean size). Their spread doesn't show this error, and how it's shared among the steps is unknown."], "members": [{"member": "CsCl-type RuSi(110)", "note": "RuO2* moves an atom of the slab by 1.56 Å, so it doesn't simply lie on the face as that was cut.", "rev-vdW-DF2": 1.05, "r²SCAN+rVV10": 1.37, "optB88-vdW": 1.11, "RPBE": 1.15}, {"member": "Ru(0001)", "rev-vdW-DF2": 0.99, "r²SCAN+rVV10": 1.11, "optB88-vdW": 1.04, "RPBE": 1.03}, {"member": "Ru(10-11)", "rev-vdW-DF2": 0.92, "r²SCAN+rVV10": 1.0, "optB88-vdW": 1.0, "RPBE": 1.01}, {"member": "Ru(10-15)", "rev-vdW-DF2": 0.78, "r²SCAN+rVV10": 0.88, "optB88-vdW": 0.83, "RPBE": 0.85}, {"member": "RuAl(100)", "rev-vdW-DF2": 1.0, "r²SCAN+rVV10": 1.01, "optB88-vdW": 1.07, "RPBE": 1.11}, {"member": "RuAl(110)", "rev-vdW-DF2": 0.9, "r²SCAN+rVV10": 0.98, "optB88-vdW": 1.0, "RPBE": 0.93}], "agreement": {"margin": 0.05, "all methods but RPBE": {"on_each_member's_sign": {"agree": 6, "disagree": 0}, "on_each_pair's_order": {"agree": 8, "disagree": 0, "too_close_to_tell": 7}}, "all methods": {"on_each_member's_sign": {"agree": 6, "disagree": 0}, "on_each_pair's_order": {"agree": 8, "disagree": 1, "too_close_to_tell": 6}}, "r²SCAN+rVV10 against rev-vdW-DF2": {"on_each_member's_sign": {"agree": 6, "disagree": 0}, "on_each_pair's_order": {"agree": 10, "disagree": 0, "too_close_to_tell": 5}, "mean_difference": 0.118, "mean_absolute_difference_as_percent_of_the_mean_size": 12.6, "mean_absolute_difference_in_changes_between_members_as_percent_of_their_mean_size": 98.3}, "optB88-vdW against rev-vdW-DF2": {"on_each_member's_sign": {"agree": 6, "disagree": 0}, "on_each_pair's_order": {"agree": 10, "disagree": 0, "too_close_to_tell": 5}, "mean_difference": 0.0683, "mean_absolute_difference_as_percent_of_the_mean_size": 7.3, "mean_absolute_difference_in_changes_between_members_as_percent_of_their_mean_size": 20.3}, "RPBE against rev-vdW-DF2": {"on_each_member's_sign": {"agree": 6, "disagree": 0}, "on_each_pair's_order": {"agree": 11, "disagree": 0, "too_close_to_tell": 4}, "mean_difference": 0.0733, "mean_absolute_difference_as_percent_of_the_mean_size": 7.8, "mean_absolute_difference_in_changes_between_members_as_percent_of_their_mean_size": 34.9}}}]}